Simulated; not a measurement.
{"formula": "Au3Bi", "space_group": "P6_3/mmc", "property": "orbital make-up of the electronic states", "method": {"name": "r²SCAN, with Löwdin's projections of the states", "program": "our DFT code", "known_error": "In our tests on 61 crystals, our DFT code and VASP agreed within 0.05 eV on a centre and 1 point on a share nine times in ten, but another choice of orbitals often changes a share by 10 to 60% of itself, and typically moves a centre by 0.1 eV, or by 0.3 for an early metal's d and 0.7 for a metal's p."}, "notes": ["Our DFT code projects the states on free atoms' orbitals, made orthogonal by Löwdin's method, and our own script averages over energy, so counts and shares are approximate.", "A shell's centre is the mean energy of the middle 80% of its filled states, over all its element's atoms, and its marks are the means around their 10% and 90% points. Its count includes its share of the bonds, so a formally empty shell has one too.", "Energies are from the Fermi level, and states are counted down to −12 eV, or −17 for Bi 6s and Bi 6p. A shell may have gaps between its marks, so its centre is a mean and needn't be a level. Weight in a distant band can pull a mark far out, and the centre too.", "Densities of states are of both spins, and are converged to about 5%, except beside narrow peaks and in dips. Those at the Fermi level are averaged over about 0.1 eV, so beside a steep edge they take in its tail.", "The rest of the states lies in shells that aren't named, such as most elements' outer s, or in no orbital, as between the atoms. Most metals' empty p shells aren't projected on, so their neighbours' counts and shares take in part of that weight.", "These states are calculated without spin–orbit coupling, which would split Au 5d and Bi 6p."], "structure": {"cell": {"a": 6.531, "c": 4.527}, "sites": [["Au", "6h", 0.8453, 0.6906, 0.25], ["Bi", "2c", "1/3", "2/3", 0.25]], "relaxed_in": "r²SCAN", "starting_structure": "a calculated one from the Alexandria database"}, "values": {"filled_shells": {"Au 5d": {"electrons_per_atom": 9.7, "centre_eV": -4.29, "lower_mark_eV": -5.9, "upper_mark_eV": -2.7}, "Bi 6s": {"electrons_per_atom": 2.0, "centre_eV": -11.02, "lower_mark_eV": -12.2, "upper_mark_eV": -3.7}, "Bi 6p": {"electrons_per_atom": 3.2, "centre_eV": -3.74, "lower_mark_eV": -6.8, "upper_mark_eV": -0.6}}, "states_at_the_fermi_level_per_eV_per_atom": 0.29, "mean_states_per_eV_per_atom_in_ranges_from_the_fermi_level": {"−1.5 to 0 eV": 0.36, "−0.3 to 0 eV": 0.33, "0 to 0.3 eV": 0.28, "0 to 1.5 eV": 0.3}, "shares_at_the_fermi_level_percent": {"Bi 6p": 43, "Au 5d": 18, "Bi 6s": 1, "the rest": 37}, "states_at_the_fermi_level_per_eV_per_atom_of_its_element": {"Au 5d": 0.071, "Bi 6s": 0.017, "Bi 6p": 0.5}}, "ground_state": {"method": "r²SCAN", "program": "our DFT code", "energy_above_hull_meV_per_atom": 80, "magnetic_order": "none"}, "notes_on_the_results": {"notes": ["Within 1.5 eV of the Fermi level the density of states, per eV and atom and averaged over about 0.1 eV, is highest (0.40) at −0.60 eV. Within 1.5 eV of the Fermi level it is lowest (0.27) at +1.15 eV.", "The remaining notes are on the crystal's structure and ground state.", "Another structure of this formula, one from Alexandria in space group C2/m, lies 19 meV per atom below the crystal."]}, "run_times": {"this_property": ["Our DFT code, r²SCAN single point with density of states (8 atoms, 392 k-points, 2,160-point k-mesh for the density of states): 25 s on 4 vCPUs (AMD EPYC)."]}}